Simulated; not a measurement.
{"formula": "Nb3SiC", "space_group": "Cmcm", "property": "Raman spectrum", "method": {"name": "harmonic modes at Γ, from force constants by perturbation theory in r²SCAN", "program": "The DFT code, with our own scripts for the modes and their symmetries", "known_error": "In our tests on 8 metals, half of 23 measured Raman lines were met within 2.1%, but three were 13 to 15% off."}, "notes": ["The lines' areas aren't calculated.", "The k-points can move a metal's low modes far: in our tests a denser mesh raised one by half in one metal, and made a large imaginary one real in another."], "caution": "Some of these results are doubtful; see the notes after them.", "structure": {"cell": {"a": 3.336, "b": 10.416, "c": 8.289}, "sites": [["Nb", "4c", 0, 0.0565, 0.25], ["Nb", "8f", 0, 0.364, 0.0545], ["Si", "4c", 0, 0.7454, 0.25], ["C", "4a", 0, 0, 0]], "relaxed_in": "r²SCAN", "starting_structure": "a calculated one, made by putting other elements into a structure from the Materials Project or the Crystallography Open Database and relaxing it with the learned potential PET-OMat"}, "values": {"lines_allowed_by_symmetry": 12, "strongest_line_cm-1": null, "strongest_line_percent_of_area": null, "strongest_line_efficiency_1e-9_per_cm_per_sr": null, "total_efficiency_1e-9_per_cm_per_sr": null, "lines": [{"frequency_cm-1": 143, "symmetry": "B1g", "kinetic_energy_and_motion": "Nb 92%"}, {"frequency_cm-1": 163, "symmetry": "Ag", "kinetic_energy_and_motion": "Nb 94%"}, {"frequency_cm-1": 177, "symmetry": "B3g", "kinetic_energy_and_motion": "Nb 100%"}, {"frequency_cm-1": 187, "symmetry": "B2g", "kinetic_energy_and_motion": "Nb 100%"}, {"frequency_cm-1": 195, "symmetry": "B1g", "kinetic_energy_and_motion": "Nb 98%"}, {"frequency_cm-1": 203, "symmetry": "Ag", "kinetic_energy_and_motion": "Nb 91%"}, {"frequency_cm-1": 206, "symmetry": "B3g", "kinetic_energy_and_motion": "Nb 95%"}, {"frequency_cm-1": 255, "symmetry": "Ag", "kinetic_energy_and_motion": "Nb 96%"}, {"frequency_cm-1": 275, "symmetry": "B3g", "kinetic_energy_and_motion": "Nb 90%"}, {"frequency_cm-1": 356, "symmetry": "Ag", "kinetic_energy_and_motion": "Si 81%, Nb 19%"}, {"frequency_cm-1": 367, "symmetry": "B3g", "kinetic_energy_and_motion": "Si 85%, Nb 15%"}, {"frequency_cm-1": 379, "symmetry": "B1g", "kinetic_energy_and_motion": "Si 90%"}], "optical_modes_by_where_symmetry_allows_them": {"Raman": "4Ag + 3B1g + B2g + 4B3g", "infrared": "5B1u + 5B2u + 3B3u", "neither Raman nor infrared": "2Au"}}, "ground_state": {"method": "r²SCAN", "program": "dft", "energy_above_hull_meV_per_atom": 0, "magnetic_order": "none"}, "notes_on_the_results": {"notes": ["In r²SCAN the crystal has no gap, so any laser would be in resonance.", "A separate calculation of its harmonic spectrum, by frozen waves, found no imaginary mode at its own wavevectors."]}, "run_times": {"this_property": ["r²SCAN DFPT Γ-point phonons with their ground state (10 atoms, 600 k-points): 8.6 min on 16 vCPUs (AMD EPYC)."]}}